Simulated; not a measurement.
{"formula": "NdCuO2", "space_group": "R-3m", "property": "phonon spectrum", "method": {"name": "harmonic phonons by finite displacements in r²SCAN", "program": "Our DFT code for the forces and phonopy 4.13 for the interpolation, with our own scripts for the force constants and sums", "known_error": "In our tests of r²SCAN, 11 of 136 crystals with a measured structure had an imaginary mode, and in 7 crystals whose lowest mode was at 20i to 73i cm⁻¹, VASP's lay within 9 cm⁻¹ of it."}, "notes": ["The force constants are from frozen waves at 8 distinct wavevectors, on a superlattice that is at least 14 Å across.", "The LO–TO splitting is from Born charges and ε∞ found by perturbation theory in our DFT code with r²SCAN.", "The optical frequencies at Γ are without the shift of the longitudinal modes.", "The zone's boundary is listed only where a wave doubles the cell.", "The dispersion's lines are in the reciprocal axes of the conventional cell, and run from Γ up to the wave that doubles the primitive cell. A point with * is interpolated, which is least sure for the lowest branches, and can make a real mode imaginary. At ζ = 0 the longitudinal modes have their shift for that direction.", "A negative frequency is an imaginary one.", "Wavevectors q are in the reciprocal axes of the conventional cell.", "Our tests of these vibrations against measurement had no crystal with a partly filled 4f shell in the core.", "The remaining notes are on the crystal's structure and ground state.", "Nd is calculated as trivalent, with its 4f electrons held in the core, so their moment and levels are left out. Its PAW file is pslibrary's, regenerated with an added f projector that was set by agreement with VASP.", "r²SCAN binds monovalent Cu in oxides too weakly against divalent Cu and the metal, by about 0.1 eV for each Cu atom in our test against measurement. So it makes Cu₂O unstable against CuO and Cu, though the real one is stable.", "r²SCAN puts Cu's and Ag's filled d levels too high, so such a compound's gap is typically 0.8 to 1.5 eV too narrow, and can close."], "structure": {"cell": {"a": 3.746, "c": 17.009}, "sites": [["Nd", "3a", 0, 0, 0], ["Cu", "3b", 0, 0, 0.5], ["O", "6c", 0, 0, 0.3943]], "relaxed_in": "r²SCAN", "starting_structure": "a measured one from the Crystallography Open Database"}, "values": {"has_imaginary_modes": null, "highest_frequency_cm-1": 722, "optical_frequencies_at_gamma_cm-1": [114, 114, 201, 296, 296, 357, 357, 620, 667], "highest_longitudinal_frequency_at_gamma_cm-1": 710, "frequencies_at_zone_boundary_cm-1": {"q = (0, 1/2, 1)": [-1, 83, 86, 117, 151, 226, 316, 324, 329, 435, 615, 641], "q = (0, 0, 3/2)": [29, 29, 108, 108, 145, 203, 257, 257, 380, 380, 654, 722], "q = (1/2, 0, 1/2)": [62, 83, 98, 105, 176, 214, 291, 294, 357, 448, 603, 652]}, "dispersion_cm-1": {"(ζ, 0, 0)": {"ζ = 0": [0, 0, 0, 114, 128, 201, 296, 357, 357, 434, 620, 667], "ζ = 3/8*": [43, 81, 87, 113, 171, 206, 304, 304, 349, 445, 618, 641], "ζ = 3/4": [77, 79, 103, 104, 145, 193, 277, 333, 368, 403, 615, 680], "ζ = 9/8*": [52, 68, 108, 110, 114, 205, 272, 330, 366, 370, 638, 703], "ζ = 3/2": [-1, 83, 86, 117, 151, 226, 316, 324, 329, 435, 615, 641]}, "(ζ, ζ, 0)": {"ζ = 0": [0, 0, 0, 114, 128, 201, 296, 357, 357, 434, 620, 667], "ζ = 1/6*": [34, 78, 91, 116, 170, 182, 318, 320, 343, 437, 632, 634], "ζ = 1/4": [38, 88, 91, 135, 178, 196, 287, 333, 338, 447, 612, 640], "ζ = 1/3*": [37, 88, 90, 151, 181, 194, 279, 334, 342, 449, 603, 643], "ζ = 1/2": [-1, 83, 86, 117, 151, 226, 316, 324, 329, 435, 615, 641]}, "(0, 0, ζ)": {"ζ = 0": [0, 0, 0, 114, 114, 247, 296, 296, 357, 357, 667, 710], "ζ = 3/8*": [12, 12, 47, 113, 113, 243, 289, 289, 362, 362, 665, 712], "ζ = 3/4*": [21, 21, 90, 111, 111, 231, 275, 275, 370, 370, 660, 717], "ζ = 9/8*": [27, 27, 109, 109, 127, 214, 262, 262, 377, 377, 656, 721], "ζ = 3/2": [29, 29, 108, 108, 145, 203, 257, 257, 380, 380, 654, 722]}}, "density_of_states": {"bin_width_cm-1": 40, "percent_of_modes": [3, 7, 20, 7, 7, 5, 1, 10, 12, 3, 4, 3, 0, 0, 0, 8, 7, 1, 0], "percent_imaginary": "<0.1"}, "mean_frequency_cm-1": null, "zero_point_energy_meV_per_atom": null, "vibrational_entropy_J_per_K_mol_atoms": null, "isochoric_heat_capacity_J_per_K_mol_atoms": null}, "ground_state": {"method": "r²SCAN", "program": "our DFT code", "energy_above_hull_meV_per_atom": 38, "magnetic_order_without_4f_moments": "none"}, "notes_on_the_results": {"notes": ["It isn't settled whether any mode is imaginary. The lowest calculated mode is 1i cm⁻¹ at q = (0, 1/2, 1). That mode's stiffness is within the calculation's noise of zero. It has 70% of its kinetic energy on Nd and 23% on Cu. Nd moves furthest.", "The sums over the modes don't count as values, since they need every mode to be real, which is in doubt. The sums over the zone give a mean frequency of 281 cm⁻¹, a zero-point energy of 52.2 meV per atom, and at 298 K an entropy of 27.2 and a heat capacity of 20.7 J/(K·mol of atoms). The lowest gap in the spectrum runs from 247 to 257 cm⁻¹."]}, "run_times": {"this_property": ["Our DFT code, r²SCAN single point, 34 runs: from 7 s (4 atoms, 256 k-points) to 50 s (16 atoms, 64 k-points) on 4 vCPUs (AMD EPYC), summing to 14 min.", "Our DFT code, r²SCAN DFPT permittivity and Born charges with their ground state (4 atoms, 196 k-points, 256-point k-mesh for the field's response in a reduced basis, 1,944-point k-mesh for the sum of the electric susceptibility): 2.0 min on 4 vCPUs (AMD EPYC).", "phonopy, phonon spectrum and thermal properties from given force constants (4 atoms): 2 s on 4 vCPUs (AMD EPYC).", "phonopy, phonon density of states from given force constants (4 atoms): 2 s on 4 vCPUs (AMD EPYC).", "phonopy, phonon dispersion from given force constants (4 atoms): 2 s on 4 vCPUs (AMD EPYC).", "Together these used 63 vCPU-minutes."]}}